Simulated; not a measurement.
{"formula": "AlN", "space_group": "F-43m", "property": "relaxed structure and ground state", "method": {"name": "HSEsol", "program": "dft", "in_general": "The crystal is relaxed with density functional theory in a plane-wave PAW code, using HSEsol, a hybrid of PBEsol with a quarter of exact exchange at short range, with spin. DFT starts from a learned potential's guess (PET-MAD or PET-OMat) where that lies near the starting structure, and from the starting structure too where the guess goes far. A few collinear magnetic orders are tried wherever a moment survives, and the relaxation keeps the starting symmetry unless such an order lowers it. All this is at 0 K, for perfectly ordered crystals, without zero-point energy, spin–orbit coupling, a Hubbard U or long-range dispersion forces. Here r²SCAN relaxes each crystal first and searches its magnetic orders. HSEsol then relaxes it again on a coarser k-mesh, and its energy is corrected to the usual mesh by the change that r²SCAN shows between the two. In HSE06, where we tested it, that leaves an error of about 2 meV per atom in an insulator, and up to 20 in a metal. Where both functionals give a crystal no moments and a gap of over 0.15 eV, and r²SCAN shows that the coarser mesh displaces its structure, that is corrected in the same way.", "caveats": ["HSEsol keeps HSE06's screening length, which HSE06's authors chose partly by its agreement with 13 solids' measured band gaps, and this crystal may have been among them."]}, "structure": {"cell": {"a": 4.348}, "sites": [["Al", "4a", 0, 0, 0], ["N", "4c", 0.25, 0.25, 0.25]], "relaxed_in": "HSEsol", "starting_structure": "a calculated one from the Materials Cloud three-dimensional crystals database, as copied in the data set Massive Atomic Diversity", "before_relaxation": {"space_group": "F-43m", "cell": {"a": 4.378}, "sites": [["Al", "4a", 0, 0, 0], ["N", "4c", 0.25, 0.25, 0.25]]}}, "values": {"volume_Å3_per_atom": 10.28, "density_g_per_cm3": 3.31, "formation_energy_eV_per_atom": -1.572, "band_gap_eV": 4.49, "least_direct_gap_eV": 5.65, "magnetic_order": "none"}, "notes_on_the_results": {"notes": ["Relaxed AlN: space group F-43m, 2 atoms in the primitive cell, 10.28 Å³ per atom, 3.31 g/cm³", "Neighbours: Al has 4 N at 1.88 Å [AlN₄ tetrahedron]. N has 4 Al at 1.88 Å. The shortest Al–Al distance is 3.07 Å.", "Formation energy: −1.572 eV per atom, from fcc Al (space group Fm-3m) and N₂ molecules.", "Magnetism: no moments.", "r²SCAN had relaxed the crystal to 10.43 Å³ per atom.", "Band gap (HSEsol): 4.49 eV, indirect, from Γ to X. The least direct gap is 5.65 eV, at Γ. On this structure r²SCAN's gap is 3.95 eV, and its least direct gap is 4.98 eV."]}, "run_times": {"this_calculation": ["r²SCAN single point, 4 runs (2 atoms): from 1 s (12×12×12 k-mesh) to 3 s (432 k-points, spin-polarised) on 4 vCPUs, summing to 7 s.", "r²SCAN relaxation (2 atoms, 432 k-points, 4 steps): 4 s on 4 vCPUs (Intel Xeon).", "HSEsol relaxation (2 atoms, 5×5×5 k-mesh, 4 steps): 15 s on 16 vCPUs (AMD EPYC).", "r²SCAN single point with band energies, 2 runs (2 atoms, 432 k-points): 1 s (bands at 108 k-points) and 1 s (bands at 12 k-points) on 4 vCPUs (Intel Xeon).", "HSEsol single point with band energies, 2 runs (2 atoms, 6×6×6 k-mesh, bands at 1 k-point): 2 s each on 16 vCPUs (Intel Xeon).", "Together these used 5.9 vCPU-minutes."]}}